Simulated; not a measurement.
{"formula": "LiPb(CO3)2", "space_group": "R-3", "property": "effective masses", "method": {"name": "r²SCAN without spin–orbit coupling or phonons, as the bare bands' conductivity masses, averaged over each edge's carriers at 300 K", "program": "The DFT code and BoltzTraP2 26.3.1", "known_error": "We have no test on magnets or on bands as narrow as its holes', whose masses depend strongly on the functional, and whose real carriers often hop as small polarons."}, "notes": ["A carrier's mass is the harmonic mean over directions.", "The distance to the next band is the least at one k-point, among the states within 0.1 eV of the edge.", "The moments are held in their order, which a real crystal may have lost at 300 K. Another order, even of nearly the same energy, can halve or double a heavy mass.", "Values are capped at 50 mₑ. A heavier mass is only rough, and the interpolation's noise can make it far too light.", "The remaining notes are on the crystal's structure and ground state.", "r²SCAN can choose the wrong magnetic order, or give one to a crystal that really has none."], "caution": "Some of these results are doubtful; see the notes after them.", "values": {"electron_mass_mₑ": 2.1, "electron_masses_by_direction_mₑ": {"in the ab plane": 1.4, "along c": "over 50"}, "electron_density_of_states_mass_mₑ": 2.8, "effective_density_of_conduction_states_at_300_K_per_cm3": 1.2e+20, "distance_to_the_next_conduction_band_of_its_spin_eV": "over 5", "hole_mass_mₑ": 5.7, "hole_masses_by_direction_mₑ": {"in the ab plane": 3.8, "along c": "over 50"}, "hole_density_of_states_mass_mₑ": 19, "effective_density_of_valence_states_at_300_K_per_cm3": 2.1e+21, "distance_to_the_next_valence_band_of_its_spin_eV": 0.52}, "structure": {"cell": {"a": 4.905, "c": 15.847}, "sites": [["Li", "3a", 0, 0, 0], ["Pb", "3b", 0, 0, 0.5], ["C", "6c", 0, 0, 0.254], ["O", "18f", 0.042, 0.2803, 0.7464]], "relaxed_in": "r²SCAN", "starting_structure": "a calculated one from the Alexandria database"}, "ground_state": {"method": "r²SCAN", "program": "dft", "energy_above_hull_meV_per_atom": 49, "magnetic_order": "antiferromagnetic"}, "notes_on_the_results": {"notes": ["Electrons: 1.43 mₑ in the ab plane and 480 along c, with a harmonic mean of 2.15. Their density-of-states mass, with all bands and valleys, is 2.84 mₑ. At the edge's own wavevector, the next band of its spin lies 5.11 eV higher. Among the states within 0.1 eV of the edge, that vertical distance falls to about 5.02 eV.", "Holes: 3.79 mₑ in the ab plane and 400 along c, with a harmonic mean of 5.66. Their density-of-states mass, with all bands and valleys, is 19.1 mₑ. At the edge's own wavevector, the next band of its spin lies 0.81 eV lower. Among the states within 0.1 eV of the edge, that vertical distance falls to about 0.52 eV.", "The gap of these bands, 0.28 eV, is well under HSE06's, 0.91, so their edges may be other states than the real ones, or have other shapes.", "The magnetic cell is twice as large as the crystal's primitive cell. That folds the bands, so the next band can be the same one, brought from another wavevector.", "The remaining notes are on the crystal's structure and ground state.", "Each spin is spread over several atoms or lies between them. The spin density's absolute value adds up to 1.10 μB per formula unit, and the moments within atomic spheres, without their signs, to 0.68. The state that counts as parallel spins has a net moment of 1.00 μB per formula unit.", "In r²SCAN, a gap as narrow as this crystal's is often half the real one, or less.", "By the formula's charges, its Pb has a partly filled s shell, so in the real crystal those ions may split into two valences, and have no moments. In our tests the lowest forms of BaBiO₃, SrBiO₃ and BiO₂ had two Bi sites and no moments."]}, "run_times": {"this_property": ["r²SCAN single point with band energies, 3 runs (20 atoms, 256 k-points, spin-polarised): from 29 s (bands at 3 k-points) to 44 s (bands at 56 k-points) on 4 vCPUs (Intel Xeon), summing to 1.7 min.", "r²SCAN single point with band energies, 3 runs (20 atoms, 256 k-points, spin-polarised): from 26 s (bands at 320 k-points) to 70 s (bands at 301 k-points) on 16 vCPUs (Intel Xeon), summing to 2.1 min.", "BoltzTraP2, band interpolation and Boltzmann transport (20 atoms, 4 bands, 320 irreducible k-points): 7 s on 4 vCPUs (AMD EPYC).", "Together these used 42 vCPU-minutes."]}}